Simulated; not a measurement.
{"formula": "GaN", "space_group": "F-43m", "property": "point defect", "of": {"defect": "O on N's site"}, "method": {"name": "r²SCAN supercell at one k-point, searched from several starting structures in PBEsol, relaxed in VASP, given its energies by single points in our DFT code, corrected for its size, and set against HSE06's band edges", "program": "VASP 6.6.1 for the supercells' structures, with our DFT code for their energies, our DFT code for the band edges and the permittivity, and pydefect 0.10.1 for the correction", "known_error": "Twenty donors' levels were 0.15 eV from measured ones on average, but the seven deeper than 0.1 eV were 0.4 off and the worst 1.4; formation energies were 0.5 eV off for Schottky and Frenkel pairs, nearly all in halides, and a like calculation of neutral oxygen vacancies was 0.8 eV off. All those tests but the oxygen vacancies' had VASP's energies for the supercells, and not our DFT code's. The cells weren't relaxed again in our DFT code, which would usually change the energies only slightly."}, "notes": ["Charges from +1 to −1 were calculated, in a supercell of 54 atoms whose images lie 9.5 Å apart. There, at one mean-value k-point, away from Γ, VASP relaxed eight defect structures with PBEsol, and then, with r²SCAN, the best at each charge that the defect held. A relaxation stops, often at its first step in the second functional, once it is predicted to gain under 4 meV more in the first or 8 meV in the second, and that gain is counted. One that runs out of steps may have up to 50 meV left. The size correction (after Kumagai and Oba) uses a static permittivity of 9.9.", "The remaining notes are on the crystal's structure and ground state.", "The gap in r²SCAN is typically 20 to 30% too narrow, by our tests."], "caution": "Some of these results are doubtful; see the notes after them.", "structure": {"cell": {"a": 4.498}, "sites": [["Ga", "4a", 0, 0, 0], ["N", "4c", 0.25, 0.25, 0.25]], "relaxed_in": "r²SCAN", "starting_structure": "a calculated one from the Open Quantum Materials Database"}, "values": {"host_band_gap_eV": 3.0, "stable_charges": [1, 0], "further_charges_may_be_stable": true, "transition_levels": [{"charges": "+1/0", "above_valence_band_eV": 2.98, "below_conduction_band_eV": 0.02, "kind": "shallow donor"}], "formation_energy_with_fermi_level_at_valence_band_top_eV": {"+1": -1.8, "0": 1.18}, "formation_energy_with_fermi_level_in_mid_gap_eV": -0.3, "growth_for_these_energies": {"favours_the_defect": "most", "chemical_potentials_from_elements_at_0_K_eV": {"O": -3.36, "N": -1.11}, "in_equilibrium_with": ["solid GaO from our own calculations"]}}, "measured": ["Measured on GaN (P63mc): defect level below the conduction band 32.6 meV (for O, donor, tentative impurity identification, optical measurements).", "Measured on GaN (wurtzite, P63mc): defect level below the conduction band 0.03 eV (for O, donor, on N site).", "Measured on GaN (P63mc): defect level below the conduction band 33.5 meV (single crystal, for O, donor, two-electron PL spectra).", "Measured on GaN (P63mc): defect level below the conduction band 39 meV (for O, donor, N site, low concentration limit)."], "ground_state": {"method": "r²SCAN", "program": "our DFT code", "energy_above_hull_meV_per_atom": 7, "magnetic_order": "none"}, "notes_on_the_results": {"notes": ["Aligned by the mean electrostatic potential, HSE06's valence-band top lies 0.56 eV below r²SCAN's, and its conduction-band bottom 0.29 eV above r²SCAN's, whose gap is 2.15 eV with the supercell's settings. Unless it is said below, a deep level stays put while those edges move, so its depth changes by that edge's shift.", "The formation energies and levels are from single points in our DFT code with r²SCAN, at the same k-point, on the structures that VASP relaxed: the perfect cell's and the defect's at charges of +1, 0 and −1. The elements' energies are our DFT code's too, as the chemical potentials are. The structures, the spins, the orbitals that decide which states count and the band masses are VASP's. So are r²SCAN's own gap and band edges above.", "The level (+1/0) is shallow: no deeper state of its electron was found by a search that began in PBEsol, and a hydrogen-like model with a calculated band mass of 0.18 free-electron masses binds it by roughly 0.025 eV.", "At a charge of +1, it has 4 Ga at 2.02 Å, where N had 4 Ga at 1.95 Å.", "At a charge of −1 each of the search's usual starting structures that settled in PBEsol left the extra electrons in its conduction band, which lies too low, or just below it, in an orbital that reaches far from the defect. In the perfect supercell, the best of nine other k-points puts the lowest empty level 0.66 eV higher than the usual one does. So three distorted starting structures were relaxed again at that k-point, whose total energies can't be set against the usual one's. The lowest structure that kept those electrons localised was relaxed in r²SCAN at the usual k-point, and kept them there too. Their orbital's largest share, 17%, is on one Ga. In that structure two Ga have closed up from 3.18 to 2.67 Å apart, and have 14% and 17% of the orbital.", "With the Fermi level at the valence-band top, the formation energy is 6.22 eV at a charge of −1. By these runs that charge is never stable, and in a larger cell the defect may not keep it.", "N₂ and O₂ are taken as no richer than at 1000 K and 1 bar, and all else is at 0 K. With the Fermi level less than 1.80 eV above the valence-band top its energy is below zero, so it would form until it had pushed the Fermi level back.", "A DX centre isn't ruled out, since the search tried only a few distorted starting structures at a charge of −1. Only the nearest neighbours are listed, so longer bonds may be left out. HSE06 often makes so wide a gap too narrow, by a few tenths of an eV or, in the widest, by over 2 eV, so levels may lie further from one edge or both than is given, and one just inside the true gap may be missed. The edges' error also passes into the formation energies of charged states, and of those with a shallow or localised carrier.", "The remaining notes are on the crystal's structure and ground state.", "The crystal lies 7 meV per atom above another structure of this formula, one from the Materials Project in space group P6_3mc."]}, "run_times": {"this_property": ["Our DFT code, r²SCAN single point, 5 runs: from 3 s (2 atoms, 7×7×7 k-mesh) to 33 s (54 atoms, 1 k-point, spin-polarised) on 4 vCPUs (Intel Xeon), summing to 86 s.", "Our DFT code, HSE06 single point (2 atoms, 7×7×7 k-mesh): 2 s on 16 vCPUs (AMD EPYC).", "Our DFT code, r²SCAN single point with band energies (2 atoms, 9×9×9 k-mesh, bands at 4 k-points): 5 s on 4 vCPUs (AMD EPYC).", "Our DFT code, r²SCAN DFPT Γ-point phonons, permittivity and Born charges with their ground state (2 atoms, 9×9×9 k-mesh, 9×9×9 k-mesh for the density and further k-points of its own for the field's response): 14 s on 4 vCPUs (Intel Xeon Platinum 8124M).", "pydefect, finite-size charge corrections, 9 runs: 2 to 3 s each on 4 vCPUs (AMD EPYC), summing to 20 s.", "Its runs, timed or not, include those on the perfect crystal, and any on an element, but not those behind its hull of competing phases."]}}